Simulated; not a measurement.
{"formula": "KBiCl6", "space_group": "P1", "property": "effective masses", "method": {"name": "r²SCAN+rVV10 without spin–orbit coupling or phonons, as the bare bands' conductivity masses, averaged over each edge's carriers at 300 K", "program": "The DFT code and BoltzTraP2 26.3.1"}, "notes": ["A carrier's mass is the harmonic mean over directions.", "The distance to the next band is the least at one k-point, among the states within 0.1 eV of the edge.", "Spin–orbit coupling on its heavy atoms can change the masses markedly.", "Coordinates of k are in the reciprocal axes of the conventional cell.", "The remaining notes are on the crystal's structure and ground state.", "DFT overbinds the Cl₃⁻ ion. In our test of the free ion, Cl⁻ and Cl₂ bind by 1.07 eV in CCSD(T), but by 1.50 in r²SCAN and 1.29 in HSE06. So a crystal that holds it can seem more stable than it is, by about that difference for each ion. In our tests on three salts of Br₃⁻ and I₃⁻, which are measured from the solid halogens, r²SCAN and HSE06 differed by under 0.1 eV, against 0.6 to 0.7 for those of F₃⁻.", "The gap of a halide in r²SCAN+rVV10 is typically 25 to 35% too narrow, by our tests.", "With spin–orbit coupling a gap in r²SCAN+rVV10 is usually too narrow, so it needn't be nearer the real one than the gap without."], "caution": "Some of these results are doubtful; see the notes after them.", "values": {"electron_mass_mₑ": 6.4, "electron_masses_by_direction_mₑ": {"at 12° from [1−1−1]": 2.7, "at 17° from [110]": 16, "at 14° from [1−11]": 30}, "electron_density_of_states_mass_mₑ": 13, "effective_density_of_conduction_states_at_300_K_per_cm3": 1.1e+21, "conduction_bottom_at": "near k = (0.06, −0.35, 0.15)", "distance_to_the_next_conduction_band_eV": 1.32, "hole_mass_mₑ": 1.9, "hole_masses_by_direction_mₑ": {"at 13° from a": 0.89, "at 20° from [1−10]": 2.5, "at 6° from the normal to the ab plane": 20}, "hole_density_of_states_mass_mₑ": 3.6, "effective_density_of_valence_states_at_300_K_per_cm3": 1.7e+20, "valence_top_at": "near k = (0.52, 0.03, 0.3)", "distance_to_the_next_valence_band_eV": 0.31}, "structure": {"cell": {"a": 4.895, "b": 6.427, "c": 7.728, "alpha": 74.14, "beta": 83.27, "gamma": 83.22}, "sites": [["K", "1a", 0, 0, 0], ["Bi", "1a", 0.5793, 0.3616, 0.4176], ["Cl", "1a", 0.0294, 0.5941, 0.3445], ["Cl", "1a", 0.3724, 0.3471, 0.7614], ["Cl", "1a", 0.4706, 0.0967, 0.2384], ["Cl", "1a", 0.576, 0.6608, 0.009], ["Cl", "1a", 0.8919, 0.0496, 0.5879], ["Cl", "1a", 0.945, 0.5263, 0.8828]], "relaxed_in": "r²SCAN+rVV10", "starting_structure": "a calculated one from the Open Quantum Materials Database"}, "ground_state": {"method": "r²SCAN+rVV10", "program": "dft", "energy_above_hull_meV_per_atom": 89, "magnetic_order": "none"}, "notes_on_the_results": {"notes": ["HSE06 puts the conduction bottom at zone-boundary point k = (0, 0.5, 0), so the electrons' masses may differ from these.", "HSE06 puts the valence top at zone-boundary point k = (0.5, 0, 0.5), so the holes' masses may differ from these.", "The remaining notes are on the crystal's structure and ground state.", "Started from a learned potential's guess instead, DFT relaxes the crystal into another form, with space group P2/m and 29.32 Å³ per atom, which is 40 meV per atom lower, and which the energy above the hull doesn't count."], "on_the_method": {"known_error": "We have no test on bands as narrow as its electrons', whose masses depend strongly on the functional, and whose real carriers often hop as small polarons."}}, "run_times": {"this_property": ["r²SCAN+rVV10 single point with band energies, 5 runs (8 atoms, 45 k-points): from 5 s (bands at 261 k-points) to 14 s (bands at 320 k-points) on 16 vCPUs, summing to 51 s.", "r²SCAN+rVV10 single point with band energies (8 atoms, 45 k-points, bands at 2 k-points): 10 s on 4 vCPUs (Intel Xeon).", "BoltzTraP2, band interpolation and Boltzmann transport (8 atoms, 3 bands, 646 irreducible k-points): 11 s on 4 vCPUs (AMD EPYC).", "Together these used 15 vCPU-minutes."]}}